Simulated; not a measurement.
{"material": "amorphous Al₅₆Si₄₄ oxide", "nominal_atomic_percent": {"Al": 20.59, "O": 63.24, "Si": 16.18}, "how_its_cells_were_made": "The learned potential PET-MAD-S 1.6 cooled 6 melts of about 99 atoms (starting temperature 3700 to 4400 K) at 81 to 97 K/ps, with its pressure corrected to DFT's, to 45% of their starting temperature, and then to 300 K in a few ps. VASP, in r²SCAN+rVV10 without spin, then relaxed each glass's atoms and volume at 0 K. Springs kept the hot anions from pairing. So fast a quench leaves more disorder than a real glass has, and the composition may really crystallise or unmix.", "cell": "Number 3 of 6. One cell's values scatter about the glass's.", "atoms_in_the_cell": {"Al": 20, "O": 62, "Si": 16}, "structure": {"method": "A learned potential's quench, last relaxed in r²SCAN+rVV10 by our DFT code.", "cubic_cell_side_angstrom": 10.602, "positions_angstrom": {"Al": [[3.97, 7.6, 6.55], [8.35, 8.17, 10.36], [8.74, 0.74, 10.38], [10.0, 4.01, 3.57], [4.74, 1.84, 9.9], [2.92, 5.65, 4.36], [5.71, 7.37, 4.16], [0.15, 1.16, 8.08], [1.36, 1.17, 10.54], [2.1, 5.21, 0.73], [7.39, 5.59, 2.0], [9.91, 6.67, 1.91], [6.52, 8.97, 7.87], [3.27, 7.27, 9.32], [0.78, 9.09, 9.24], [5.84, 5.97, 7.54], [6.49, 9.86, 0.27], [7.22, 10.25, 3.51], [7.89, 5.31, 5.02], [0.24, 6.42, 9.6]], "O": [[7.68, 6.15, 6.55], [5.73, 7.7, 6.89], [3.66, 9.82, 1.54], [3.44, 4.13, 4.97], [6.97, 6.22, 3.77], [2.17, 0.63, 5.62], [3.14, 1.21, 10.29], [7.28, 3.74, 4.96], [1.06, 3.87, 3.21], [0.43, 9.34, 5.12], [9.72, 4.99, 5.11], [6.08, 9.05, 4.18], [9.53, 1.81, 7.13], [3.08, 5.82, 2.6], [0.62, 4.41, 7.16], [6.78, 1.28, 3.84], [2.74, 8.77, 6.45], [1.61, 4.94, 9.51], [7.81, 0.87, 8.9], [4.94, 2.05, 8.22], [8.9, 7.8, 5.05], [6.16, 10.0, 2.01], [4.42, 1.91, 5.77], [2.63, 3.63, 1.16], [0.85, 10.15, 7.65], [2.9, 2.02, 3.39], [8.31, 7.04, 1.13], [8.89, 9.92, 3.58], [5.7, 5.82, 1.49], [4.22, 6.8, 4.97], [0.59, 6.16, 0.8], [9.13, 2.55, 3.58], [4.68, 7.84, 2.61], [9.14, 5.23, 2.62], [5.54, 10.25, 7.18], [1.77, 9.96, 10.4], [9.98, 8.13, 9.75], [3.05, 3.64, 7.55], [3.88, 8.86, 9.57], [6.93, 3.59, 2.48], [8.26, 9.82, 0.47], [5.4, 4.49, 6.73], [7.96, 3.46, 8.51], [5.59, 2.91, 0.28], [6.71, 5.77, 9.01], [1.2, 2.37, 8.84], [4.05, 10.39, 3.99], [10.37, 0.62, 9.75], [3.43, 6.44, 0.3], [10.21, 6.82, 7.0], [3.96, 6.47, 7.94], [0.98, 1.71, 1.53], [6.72, 8.57, 9.65], [9.37, 5.57, 9.28], [8.04, 1.86, 0.85], [5.19, 0.18, 10.27], [10.49, 7.87, 2.97], [1.57, 7.51, 9.0], [7.74, 4.45, 0.37], [1.52, 6.12, 5.27], [6.97, 1.77, 6.62], [8.22, 8.64, 7.5]], "Si": [[3.36, 1.1, 4.61], [4.29, 6.46, 1.72], [7.96, 4.84, 9.36], [7.02, 3.07, 0.93], [9.86, 8.78, 4.13], [8.07, 2.02, 7.77], [0.28, 5.6, 6.12], [4.73, 9.54, 2.75], [1.65, 3.86, 8.29], [8.73, 7.43, 6.61], [7.54, 2.68, 3.8], [4.11, 3.67, 6.33], [3.52, 10.12, 10.54], [5.51, 1.22, 6.99], [1.89, 2.78, 2.33], [1.57, 9.79, 6.14]]}}, "density": {"method": "The volume that VASP's r²SCAN+rVV10 gave after the learned potential's quench.", "known_error": "It was 4% from the measured density (root mean square) in 45 oxide glasses and dense films.", "g_per_cm3": 2.76}, "thermal_conductivity": {"method": "Calculated by the harmonic theory of Allen and Feldman, in r²SCAN+rVV10 without spin, by our plane-wave PAW DFT code. That relaxed the cell's atoms again at its volume, to 0.003 eV/Å, and found its force constants by perturbation theory, at 500 eV and Γ. They were interpolated to 4×4×4 wavevectors, with the long-ranged forces of the Born charges. A mode's diffusivity sums its couplings to the others by the heat flux, and we gave that sum's delta function a Gaussian's standard deviation of 1.5 meV, which is four spacings of the lower half of the modes. The modes have Bose–Einstein statistics, and the structure is frozen at every temperature. Anharmonicity, the long free paths of sound waves, any electrons' heat and a film's interfaces are left out.", "known_error": "It usually reads low, and it failed its check on films. For about 55 bulk oxide glasses at room temperature, it gave a median 0.8 of the measured value, and 0.65 to 1.1 for eight in ten. About a quarter of those were measured as diffusivities, which we multiplied by our own heat capacities. For 19 oxide and nitride films the median was 0.8 too, but that range was 0.5 to 1.6, and it predicted the changes between one laboratory's films no better than assuming none. In–Zn and In–Ga–Zn oxides read 0.45 to 0.75, and no oxide of Hf or Zr could be checked. Other temperatures are nearly unchecked, and the cold values can be much lower still, as Si₃N₄'s was at 100 K.", "at_300_k_w_per_m_k": 1.18, "along_x_y_and_z_at_300_k_w_per_m_k": [1.28, 1.17, 1.1], "by_temperature_w_per_m_k": {"100 K": 0.516, "150 K": 0.766, "200 K": 0.949, "250 K": 1.08, "300 K": 1.18, "400 K": 1.32, "500 K": 1.4, "600 K": 1.45}}, "dielectric_response": {"method": "Perturbation theory in r²SCAN+rVV10 by our DFT code, on a shifted 2×2×2 mesh, with the ions' part from the harmonic modes at Γ. One soft mode can dominate that part in a cell.", "known_error": "These weren't themselves checked against measurements. In 356 oxide cells both constants were a median 2% above those of a method in VASP, whose static constant erred by about 25% against measured oxides. That one was 1.6 to 1.8 times too high for five of nine films with much La or Zr, and only 0.4 to 0.6 of the four highest measured constants, those of Nb₂O₅, SrTa₂O₆, LaLuO₃ and a bismuth borate.", "electronic_dielectric_constant": 2.53, "static_dielectric_constant": 6.52, "mean_born_charges_e": {"Al": 2.74, "O": -1.73, "Si": 3.27}}, "run_times": ["r²SCAN+rVV10 relaxation, perturbation theory with a field and Allen–Feldman sums in our DFT code (98 atoms): 330 s on 16 vCPUs (AMD EPYC)."]}